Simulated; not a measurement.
{"formula": "BaIn2(P2O7)2", "space_group": "C2/c", "property": "surface energy and band edges", "of": {"face": "(2 0 -1)", "terminations": ["O (out of PO2), with half a plane of O at 0.43 Å, O (out of PO) at 0.57 Å, Ba (out of BaIn) at 0.90 Å, P (out of PO) at 1.17 Å, half a plane of O at 1.43 Å, PO (out of PO2) at 1.70 Å and 2 O at 2.05 Å beneath it as cut", "O (out of PO2), with half a plane of O at 0.43 Å, O (out of PO) at 0.57 Å, In (out of BaIn) at 0.90 Å, P (out of PO) at 1.17 Å, half a plane of O at 1.43 Å, PO (out of PO2) at 1.70 Å and 2 O at 2.05 Å beneath it as cut"]}, "method": {"name": "r²SCAN on a slab", "program": "dft"}, "notes": ["The cut isn't flat, but goes round some atoms.", "The cut breaks 9.2 Ba–O (2.82 to 3.35 Å) and 8.3 In–O (2.11 to 2.18 Å) bonds per nm², for the two new faces together.", "The slab's two sides differ, so its energy and stress are their means, and any pair of numbers is in the order of the terminations.", "The slab is bare and stoichiometric. A learned potential (PET-OMat) chose its cut.", "The remaining notes are on the crystal's structure and ground state.", "The gap in r²SCAN is typically 20 to 30% too narrow, by our tests."], "caution": "Some of these results are doubtful; see the notes after them.", "structure": {"cell": {"a": 10.946, "b": 10.685, "c": 9.914, "beta": 103.54}, "sites": [["Ba", "4c", 0.25, 0.25, 0], ["In", "4a", 0, 0, 0], ["In", "4e", 0, 0.4462, 0.25], ["P", "8f", 0.0559, 0.309, 0.5605], ["P", "8f", 0.2245, 0.0449, 0.3002], ["O", "8f", 0.0158, 0.1785, 0.5941], ["O", "8f", 0.0373, 0.402, 0.9017], ["O", "8f", 0.0683, 0.3198, 0.4129], ["O", "8f", 0.1347, 0.0863, 0.1666], ["O", "8f", 0.1637, 0.0143, 0.418], ["O", "8f", 0.187, 0.4386, 0.2143], ["O", "8f", 0.1905, 0.3301, 0.6639]], "relaxed_in": "r²SCAN", "starting_structure": "a calculated one from the Materials Project", "slab": {"atoms": 126, "thickness_A": 15.6, "surface_cell": {"a": 10.68, "b": 11.46, "gamma": 117.8}}}, "values": {"mean_surface_energy_J_per_m2": null, "ionisation_energy_eV": null, "electron_affinity_eV": null}, "ground_state": {"method": "r²SCAN", "program": "dft", "energy_above_hull_meV_per_atom": 0, "magnetic_order": "none"}, "notes_on_the_results": {"notes": ["As cut, the slab has an electric field inside, from a polar cut or from charge that passes between its sides, and it wasn't relaxed. Another termination of this face needn't have one. Such a field tilts a slab's levels, and makes its energy depend on its thickness. So its figures are unreliable, and none is given as a value."], "on_the_method": {"known_error": "None applies, since it gives no value."}}, "run_times": {"this_property": ["The learned potential PET-OMat, first guess at the structure, which DFT may not use (42 atoms): 12 s on 4 vCPUs (AMD EPYC).", "The learned potential PET-OMat, screening and relaxations of candidate slabs, 5 runs (at most 128 atoms): from 4.5 min (1 face) to 18 min (12 faces) on 16 vCPUs (AMD EPYC), summing to 45 min.", "r²SCAN relaxation in a fixed cell, 4 runs (4 k-points, cell with vacuum): from 64 s (84 atoms, 6 steps) to 5.8 min (210 atoms, 10 steps) on 16 vCPUs (AMD EPYC), summing to 13 min.", "r²SCAN single point, 23 runs: from 12 s (42 atoms, 24 k-points) to 25 min (210 atoms, 24 k-points, cell with vacuum) on 16 vCPUs (AMD EPYC), summing to 2.3 h.", "r²SCAN single point (42 atoms, 20 k-points): 35 s on 4 vCPUs (AMD EPYC).", "r²SCAN single point with band energies, 2 runs (bands at 14 k-points, cell with vacuum): 2.6 min (126 atoms, 6 k-points) and 6.8 min (210 atoms, 4 k-points) on 16 vCPUs (AMD EPYC).", "r²SCAN single point with band energies, 2 runs (42 atoms, bands at 1 k-point): 20 s (12 k-points) and 26 s (18 k-points) on 4 vCPUs (AMD EPYC).", "HSE06 single point (42 atoms, 12 k-points): 24 s on 16 vCPUs (AMD EPYC).", "HSE06 single point (84 atoms, 4 k-points, cell with vacuum): 3.2 min on 16 vCPUs (AMD EPYC).", "Together these used 56 vCPU-hours.", "These runs were for 6 cuts of its faces together."]}}